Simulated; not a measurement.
{"step": "TiBr4* + Al* → TiBr3* + AlBr*", "covered_by": "Al*, 24 in the cell, or 17.5 a nm²", "face": "γ-TiAl(110)", "about": "Part of a network of reactions for the thermal atomic layer deposition of TiAl on itself. The slab was cut from the crystal at rev-vdW-DF2's lattice (a = 2.808, c = 4.064 Å), and is 8.4 Å thick, with its lowest 57% of atoms held and Al outermost. Its indices are those of the usual four-atom cell, whose a is √2 times that one. In rev-vdW-DF2 it had the lowest surface energy, by only 1 to 3%, of 8 endings of 5 low-index faces that aren't polar, each in its smallest cell, at chemical potentials midway between those of the film's equilibria with its two neighbouring solids. In rev-vdW-DF2's tests of this slab with Cl, CO and an adatom, a finer k-mesh than the energies' moved an energy of adsorption by up to 0.02 eV (1.3%), a wider cell (where the site was the same) by 0.02 eV (1.4%), and more held layers by 0.09 eV (6.0%), where the percentages are of those energies' mean size. The film is taken to be this form of the crystal, though it may grow in another, or be amorphous. The clean slab has no moment in rev-vdW-DF2, but r²SCAN+rVV10 has a magnetic state that is 5 meV an atom lower, which isn't used.", "method": "Plane-wave PAW DFT in our DFT code. rev-vdW-DF2 made the structures and vibrations, from starts that learned potentials proposed, and r²SCAN+rVV10, optB88-vdW and RPBE are single points on those structures. optB88-vdW is close kin to rev-vdW-DF2, so their agreement shows little. RPBE has no dispersion, so it binds large fragments too weakly, to the slab and to each other. A star marks what is adsorbed. Energies are electronic, with no zero-point energy unless they say so. PET-MAD ran with D3 dispersion. The slab is Al48Ti36, with its lowest 48 atoms held, in a cell of 1.37 nm² by 27.5 Å, with a dipole correction. Its k-mesh is 2×2 shifted for structures and 3×3 for energies, which are extrapolated from a Gaussian smearing of 0.2 eV. Each energy had a search for lower electronic states. rev-vdW-DF2's also tested for a magnet, and the other methods have spin only where it found one. In a bond or a structure the slab's atoms are marked (s) and the layer's (l), and z is from the slab's highest atom under the layer alone. Atoms count as bonded within 1.22 times the sum of their covalent radii plus 0.1 Å, and hollows of different stacking aren't told apart. Wavenumbers are with the slab held still, so by the reduced mass the stretch of a bond to one of its atoms is too low, by up to about half where that atom is much the lighter. The layer is held still too, so the stretch of a heavy atom's bond to one of its light atoms can be several times too low. The layer serves as the surface. Its atoms stay near their places in the lowest arrangement found in which all touch the slab, and none of the slab's moves by over about 1.8 Å. Each energy is taken against that layer alone. Whatever the equation names is added to the whole layer. Whether such a layer would form, or last at a process's temperature, isn't tested here. Each reactant and product is at its lowest found, in a cell of its own with the whole layer.", "the_layer_alone_in_rev-vdW-DF2": {"copies_by_their_bonds": {"Al to 4 Al and 1 Ti": 12, "Al to 1 Al": 12}, "contacts_of_bonding_length_between_copies": {"Al–Al": 72}}, "search": "The learned potential PET-MAD began 18 scans and 40 guesses with the bonds half made, and refined the lowest. DFT tried 3 of its lowest paths, and a lower one may exist. Moves between sites are taken to be faster than the step.", "known_errors": ["Against 15 barriers of small molecules on Ru, Rh, Ir and NiAl, derived from measurements (three are those of functionals that match molecular beams, one of them RPBE), the mean absolute error was 0.41 eV (46% of the mean size) in rev-vdW-DF2, 0.50 (55%) in r²SCAN+rVV10, 0.35 (39%) in optB88-vdW and 0.16 (18%) in RPBE. On average rev-vdW-DF2 put the 7 from the gas 0.56 eV (77%) too low, the 5 splittings on the surface 0.29 eV (31%) too low and the 3 recombinations 0.28 eV (22%) too high. In rev-vdW-DF2, 29 differences between them of over 0.2 eV (0.87 on average) were 58% off, and 86% had the right sign. So rev-vdW-DF2 missed our pass mark (0.2 eV and 25%, with differences under 50% off and 85% right in sign). RPBE met it. Trends between faces are barely tested. No measured case had a halogen, a precursor or a large ligand, or was on Mo or a silicide.", "In all 26 whole reactions that were checked against tabulated enthalpies (of metal halides, carbonyls and RuO₄), all four methods put the way from the gaseous precursor to the film too far uphill, by a mean 1.6 to 1.9 eV a molecule (47% to 57% of the mean size). Their spread doesn't show this error, and how it's shared among the steps is unknown.", "That check is of clean faces. Among spectators only two values were checked, water's binding among O on Ru and CO's barrier to burning among O on Rh (with 0.44 of a layer, against the measured 0.5), and the mean absolute error was 0.18 eV (20% of the mean size) in rev-vdW-DF2, 0.33 (37%) in r²SCAN+rVV10, 0.18 (21%) in optB88-vdW and 0.27 (30%) in RPBE. These are too few for a pass.", "A lower arrangement may exist. A fragment that is no step's reactant has seldom had such a start.", "Of 161 random states and tops on covered faces, a search twice as long from another seed found one lower by over 0.1 eV for 29 (18%), by 1.12 eV at most, and only a higher one for 25. It found one for 1 of the 2 that had none.", "In 14 random cases with no spin in the narrower cells, VASP's r²SCAN+rVV10 gave the saddles' heights over their two ends within 0.008 eV of this program's on average (1.0% of their mean size), and 0.04 eV at worst."], "outcome": "The top is a saddle that was converged on DFT's forces, with a negative curvature along its mode. DFT relaxations from its two sides gave the structures before and after it. Those could stop at 0.05 eV/Å, so either may be a shelf and no true minimum.", "top_above_the_reactants_eV": {"covered": {"rev-vdW-DF2": 0.4, "r²SCAN+rVV10": 0.47, "optB88-vdW": 0.39, "RPBE": 0.27, "range": "0.20 eV, 52% of their mean size (0.08 eV without RPBE)"}, "clean": {"rev-vdW-DF2": 0.08, "r²SCAN+rVV10": 0.11, "optB88-vdW": 0.1, "RPBE": 0.14}}, "rise_of_the_top_from_the_clean_face_eV": {"rev-vdW-DF2": 0.88, "r²SCAN+rVV10": 0.84, "optB88-vdW": 0.87, "RPBE": 0.8, "range": "0.08 eV, 9% of their mean size (0.04 eV without RPBE)", "signs": "agree"}, "rates": {"about": "By transition-state theory, at kT/h over the highest in free energy of the top and the two sides, with no tunnelling, diffusion or count of equivalent paths. Where two fragments meet, a constant is per site, and is to be multiplied by both coverages. The adsorbate's atoms vibrate harmonically on a rigid slab, with imaginary modes and those under 50 cm⁻¹ raised to that, which understates the entropy of what is loosely bound. They leave out the layer's own vibrations and the entropy of its arrangements. The products apart have no energy here, so no rise to them is counted.", "°C": [200, 300, 400], "forward": {"rev-vdW-DF2_zero_point_change_to_the_top_eV": -0.01, "rev-vdW-DF2_prefactor_over_the_top_at_300_°C_per_s": "8.1e+12", "log10_rate_constant_per_s": {"rev-vdW-DF2": [8.7, 9.5, 10.0], "r²SCAN+rVV10": [8.0, 8.9, 9.5], "optB88-vdW": [8.9, 9.6, 10.1], "RPBE": [10.1, 10.6, 11.0], "range": [2.1, 1.7, 1.5], "range_without_RPBE": [0.9, 0.7, 0.6]}}}, "in_rev-vdW-DF2": {"apart": {"TiBr4*": "Ti to 5 Al; Br to 1 Al (×4)", "Al*": "Al to 5 Al"}, "along_the_path": {"before": {"eV_against_the_top_on_the_structures_mesh": -0.19, "parting_Ti1–Br4_Å": 2.52, "forming_Br4–Al6_Å": 3.6, "bonded": "Ti to 5 Al; Br to 1 Al (×4); Al to 5 Al"}, "top": {"eV_against_the_top_on_the_structures_mesh": 0.0, "parting_Ti1–Br4_Å": 3.21, "forming_Br4–Al6_Å": 2.45, "bonded": "Ti to 5 Al; Br to 1 Al (×3); Al to 5 Al"}, "after": {"eV_against_the_top_on_the_structures_mesh": -0.56, "parting_Ti1–Br4_Å": 5.35, "forming_Br4–Al6_Å": 2.3, "bonded": "Ti to 5 Al; Br to 1 Al (×2); Al to 5 Al"}}, "at_the_top": {"bonds_to_the_slab_Å": {"Ti1–Al(l)": [2.71, 2.83, 2.95, 2.97, 3.22], "Br2–Al(l)": [2.57], "Br3–Al(l)": [2.45], "Br5–Al(l)": [2.45], "Al6–Al(l)": [2.68, 2.69, 2.77, 2.85, 2.98]}, "own_bonds_Å": {"Ti1–Br2": 2.57, "Ti1–Br3": 2.63, "Ti1–Br5": 2.71, "Br4–Al6": 2.45}, "bader_charge_e": -1.24, "bader_charges_e": {"Ti1": 1.19, "Br2": -0.7, "Br3": -0.72, "Br4": -0.74, "Br5": -0.73, "Al6": 0.46}, "work_function_eV": {"the_layer_alone": 4.44, "with_it": 4.68}, "moment_of_the_cell_μB": 0.82, "wavenumbers_cm-1": "61i 21 35 42 68 71 81 88 93 105 112 130 157 158 201 210 243 282", "structure_Å": "Ti1 0.00 0.00 4.31; Br2 1.55 -1.86 5.18; Br3 -1.68 1.80 5.25; Br4 -2.08 -1.67 6.11; Br5 1.87 1.70 5.30; Al6 -3.51 -2.43 4.27; Al(l) -1.85 -1.08 2.65; Al(l) 2.28 -1.18 2.81; Al(l) 2.26 1.80 2.89; Al(l) -1.78 1.80 2.80; Al(l) 0.28 0.35 1.51; Al(l) -3.79 -2.54 1.30; Al(l) -5.55 -1.04 3.00; Al(l) -5.55 -3.95 2.98; Al(l) -1.89 -4.05 2.87"}}, "notes": ["The equation's Al* is a further atom on the whole layer, which is often bound more weakly than the layer's own, and its coverage isn't the layer's. Handing the same piece to the layer's own atoms is another step, the plain splitting."], "doubts": ["Some of these results are doubtful; see the notes after them."], "notes_on_the_results": {"doubts": ["TiBr4* has a moment, but r²SCAN+rVV10 would make the whole slab a magnet. So that method ran without spin, and its energy includes rev-vdW-DF2's change with spin, of -0.03 eV.", "The top has a moment, but r²SCAN+rVV10 would make the whole slab a magnet. So that method ran without spin, and its energy includes rev-vdW-DF2's change with spin, of -0.02 eV."]}, "run_times": ["a search for a fragment's layers with the learned potential PET-MAD (114 atoms): 3,559 s on 16 vCPUs (AMD EPYC).", "anneals by molecular dynamics, and relaxations with a learned potential, and not DFT (108 atoms): 106 s on one shared H100.", "relaxations with a learned potential, and not DFT (108 atoms): 1 s on one shared H100.", "rev-vdW-DF2 relaxation of a slab in our DFT code, 2 runs (108 atoms): 40 to 228 s each on 16 vCPUs (AMD EPYC, Intel Xeon).", "rev-vdW-DF2 single point on a slab in our DFT code, with a search for lower electronic states, 4 runs (108 to 114 atoms): 56 to 735 s each on 16 vCPUs (Intel Xeon).", "a search for a fragment's poses with the learned potential PET-MAD (113 atoms): 1,289 s on 16 vCPUs (Intel Xeon).", "a search for a step's saddles with the learned potential PET-MAD (114 atoms): 1,459 s on 16 vCPUs (Intel Xeon).", "rev-vdW-DF2 search for a saddle and its ends in our DFT code, with the learned potential PET-MAD choosing the steps (114 atoms): 1,710 s on 16 vCPUs (AMD EPYC).", "r²SCAN+rVV10 single point on a slab in our DFT code, with a search for lower electronic states, 2 runs (108 to 114 atoms): 161 to 217 s each on 16 vCPUs (AMD EPYC).", "optB88-vdW single point on a slab in our DFT code, with a search for lower electronic states (108 atoms): 52 s on 16 vCPUs (AMD EPYC).", "RPBE single point on a slab in our DFT code, with a search for lower electronic states (108 atoms): 77 s on 16 vCPUs (Intel Xeon).", "rev-vdW-DF2 single point on a slab in our DFT code, with a search for lower electronic states (114 atoms): 354 s on 32 vCPUs (Intel Xeon).", "optB88-vdW single point on a slab in our DFT code, with a search for lower electronic states (114 atoms): 140 s on 32 vCPUs (AMD EPYC).", "RPBE single point on a slab in our DFT code, with a search for lower electronic states (114 atoms): 478 s on 32 vCPUs (Intel Xeon).", "rev-vdW-DF2 force constants of an adsorbate by finite differences in our DFT code (114 atoms): 688 s on 16 vCPUs (AMD EPYC)."]}